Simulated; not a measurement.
{"formula": "CoRhPt", "space_group": "C2/m", "property": "magnetic ground state among collinear orders", "method": {"name": "r²SCAN", "program": "dft", "known_error": "On metals of V to Ni other than oxides and halides in our tests, it told rightly whether a magnet has a net moment or is an antiferromagnet in 82 of 96, made strong magnets' net moments 14% too large on average, and gave moments to 13 of 22 that have no magnetic order. Its competing phases and elements may have used any of our builds. Put on one zero, their energies agreed within 0.13 meV per atom in nine of ten, but about one magnetic run in fifty ended in another state."}, "notes": ["The moments are spins alone, and a site's is that within a sphere whose radius is about 0.4 of its atom's shortest bond.", "The values with spin–orbit coupling rest on a further run, with no atom moved and the spins started along c. All the others leave it out.", "Moments that are too large can reverse the polarisation's sign, as they do in iron.", "r²SCAN puts the magnetic metals Cr, Fe and Co too low in energy beside many of their compounds, so one that has been made can seem unstable, most of all where that element is among its competing phases.", "In our tests r²SCAN made most magnetic metals' net moments too large, a few by over half. A weak moment can be several times too large, and even a large one may not be real.", "The magnetic orders were compared without spin–orbit coupling, which is strong on Rh, and can change which is lowest."], "caution": "Some of these results are doubtful; see the notes after them.", "values": {"magnetic_order": "ferromagnetic", "kind_of_order_is_decided_in_this_method": true, "net_moment_μB_per_formula_unit": 3.44, "magnetisation_T": 0.98, "site_moments_μB": {"Co": 2.29, "Rh": 0.9, "Pt": 0.38}, "spin_polarisation_at_fermi_level_percent": -43, "with_spin_orbit": {"sizes_of_spin_moments_μB": {"Co": 2.28, "Rh": 0.86, "Pt": 0.36}, "net_spin_moment_μB_per_formula_unit": 3.36}, "without_it_on_the_same_k_points": {"sizes_of_spin_moments_μB": {"Co": 2.3, "Rh": 0.88, "Pt": 0.37}, "net_spin_moment_μB_per_formula_unit": 3.41}, "list_of_orders": [{"order": "parallel spins", "energy_meV_per_magnetic_atom": 0}, {"order": "spins opposed in none of the Co–Co pairs at 2.52 Å, none of the Co–Rh pairs at 2.57 Å, none of the Co–Co pairs at 2.71 Å, all of the Rh–Rh pairs at 2.78 Å and none of the Co–Co pairs at 2.91 Å (0.7 μB on Rh)", "energy_meV_per_magnetic_atom": 37}, {"order": "spins opposed in none of the Co–Co pairs at 2.52 Å, none of the Co–Rh pairs at 2.57 Å, none of the Co–Co pairs at 2.71 Å, none of the Rh–Rh pairs at 2.78 Å and all of the Co–Co pairs at 2.91 Å", "energy_meV_per_magnetic_atom": 62}, {"order": "spins opposed in all of the Co–Co pairs at 2.52 Å, none at 2.71 Å and none at 2.91 Å (no moment on Rh)", "energy_meV_per_magnetic_atom": 188}]}, "structure": {"cell": {"a": 11.379, "b": 2.708, "c": 5.435, "beta": 103.77}, "sites": [["Co", "4i", 0.002, 0, 0.2688], ["Rh", "4i", 0.3408, 0, 0.419], ["Pt", "4i", 0.3444, 0, 0.9213]], "relaxed_in": "r²SCAN", "starting_structure": "a calculated one from the Alexandria database"}, "ground_state": {"method": "r²SCAN", "program": "dft", "energy_above_hull_meV_per_atom": 24}, "notes_on_the_results": {"notes": ["By their coarse meshes of k-points, the list's energies can be several meV off.", "The polarisation is averaged over about 0.1 eV, and is negative since it favours the minority spin.", "This is the lowest state found from 26 collinear starts. The list's distances and energies, per Co, are from rougher runs with fewer k-points, on the structure relaxed from parallel spins. With the two compared states relaxed and with the full k-points, the best other state lies 33 meV per Co higher. The list leaves out further states, from +117 up."]}}